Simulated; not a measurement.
{"formula": "Ta8Pt", "space_group": "Fmmm", "property": "orbital make-up of the electronic states", "method": {"name": "r²SCAN, with Löwdin's projections of the states", "program": "our DFT code", "known_error": "In our tests on 61 crystals, our DFT code and VASP agreed within 0.05 eV on a centre and 1 point on a share nine times in ten, but another choice of orbitals often changes a share by 10 to 60% of itself, and typically moves a centre by 0.1 eV, or by 0.3 for an early metal's d and 0.7 for a metal's p."}, "notes": ["Our DFT code projects the states on free atoms' orbitals, made orthogonal by Löwdin's method, and our own script averages over energy, so counts and shares are approximate.", "A shell's centre is the mean energy of the middle 80% of its filled states, over all its element's atoms, and its marks are the means around their 10% and 90% points. Its count includes its share of the bonds, so a formally empty shell has one too.", "Energies are from the Fermi level, and states are counted down to −12 eV, or −17 for Ta 5d. A shell may have gaps between its marks, so its centre is a mean and needn't be a level. Weight in a distant band can pull a mark far out, and the centre too.", "Densities of states are of both spins, and are converged to about 5%, except beside narrow peaks and in dips. Those at the Fermi level are averaged over about 0.1 eV, so beside a steep edge they take in its tail.", "The rest of the states lies in shells that aren't named, such as most elements' outer s, or in no orbital, as between the atoms. Most metals' empty p shells aren't projected on, so their neighbours' counts and shares take in part of that weight.", "These states are calculated without spin–orbit coupling, which would split Pt 5d and Ta 5d."], "caution": "The crystal's structure or ground state is in some doubt; see the notes after the results.", "structure": {"cell": {"a": 4.667, "b": 9.901, "c": 13.693}, "sites": [["Ta", "8h", 0, 0.3344, 0], ["Ta", "8i", 0, 0, 0.3339], ["Ta", "16m", 0, 0.1662, 0.1667], ["Pt", "4a", 0, 0, 0]], "relaxed_in": "r²SCAN", "starting_structure": "a calculated one from the Alexandria database"}, "values": {"filled_shells": {"Ta 5d": {"electrons_per_atom": 4.0, "centre_eV": -1.98, "lower_mark_eV": -4.5, "upper_mark_eV": -0.4}, "Pt 5d": {"electrons_per_atom": 8.7, "centre_eV": -4.56, "lower_mark_eV": -5.4, "upper_mark_eV": -2.4}}, "states_at_the_fermi_level_per_eV_per_atom": 0.82, "mean_states_per_eV_per_atom_in_ranges_from_the_fermi_level": {"−1.5 to 0 eV": 1.19, "−0.3 to 0 eV": 0.9, "0 to 0.3 eV": 0.75, "0 to 1.5 eV": 0.7}, "shares_at_the_fermi_level_percent": {"Ta 5d": 82, "Pt 5d": 4, "the rest": 14}, "states_at_the_fermi_level_per_eV_per_atom_of_its_element": {"Ta 5d": 0.76, "Pt 5d": 0.3}}, "ground_state": {"method": "r²SCAN", "program": "our DFT code", "energy_above_hull_meV_per_atom": 60, "magnetic_order": "none"}, "notes_on_the_results": {"notes": ["Within 1.5 eV of the Fermi level the density of states, per eV and atom and averaged over about 0.1 eV, is highest (1.47) at −0.75 eV. It stays above half of that from −2.03 to +0.18 eV, which reaches beyond those 1.5 eV. Within 1.5 eV of the Fermi level it is lowest (0.61) at +0.55 eV.", "The remaining notes are on the crystal's structure and ground state.", "Another structure of this formula, one from Alexandria in space group I4/mmm, lies 46 meV per atom below the crystal."]}, "run_times": {"this_property": ["Our DFT code, r²SCAN single point with density of states (9 atoms, 9×9×9 k-mesh, 16×16×16 k-mesh for the density of states): 62 s on 16 vCPUs (Intel Xeon)."]}}